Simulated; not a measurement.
{"title": "A matched pair for the selective deposition of Mo: MoCl₅, with aniline as the inhibitor, on Mo(110) and on TiO₂", "precursor": "MoCl₅ [molybdenum pentachloride]", "inhibitor": "aniline", "co-reactant": "H₂ [hydrogen]", "series": ["Selective deposition: MoCl₅ [molybdenum pentachloride], after each inhibitor, on two surfaces. The first is bare Mo(110), and the second is amorphous TiO₂ with 4.1 OH per nm²", "Selective deposition: MoCl₅ [molybdenum pentachloride], after aniline, on two surfaces. The first is bare Mo(110), and the second is each member in turn"], "method": "Plane-wave PAW DFT, on periodic slabs. Learned potentials quenched any glass and proposed the poses and paths, and r²SCAN+rVV10 refined the lowest, so it gives the structures, bond lengths and charges. The other functionals' energies are single points on those structures, with hybrids only where the slab has a gap. A lower pose or path may exist, and only a few sorts of first reaction were searched. On a layer those were up to three sorts at what is left of the surface, and one attack on the inhibitor.", "known_errors": "Such calculations failed our test of whether they predict a measured selectivity. A kinetic rule, which we fixed beforehand, turned their energies into a call of growth on one surface, on the other, or with no selectivity. It was right for 22 of 50 published cases (44%), where always saying “no selectivity” is right for 25. Of the 25 selective cases it got 6 and had 3 backwards, and it called 9 of the other 25 selective. Where all the functionals agreed it was right for 19 of 38. On 24 further cases it got 11, as does that same guess. This tests the slabs, the energies and that rule together, and says nothing of any one energy's accuracy. The simpler comparisons of rates that are given here weren't tested themselves, and neither they nor the methods' agreement should be read as a forecast of whether or where a film grows. Each surface is one small, ideal patch, which is taken to stay as it is. A rate is that of the most reactive site that was found, however scarce, so a face with few such sites can seem as reactive as one with many. Steps, grain boundaries, dirt, later reactions, the precursor's decomposition in the gas and the growth of nuclei are left out, so a ratio of first steps' rates isn't a film's selectivity. This method's transition states missed our check against measurements: r²SCAN+rVV10 put 18 of 19, mostly of small molecules on silicon and metals, lower against the gas than experiments do, and was off by 0.38 eV on average (76% of their mean size, or 3.7 decades in a rate at 250 °C), and rev-vdW-DF2 by 0.30 eV (59%). A second check judged r²SCAN+rVV10's mean errors by pass marks that we fixed beforehand. Its measurements are mostly of small molecules, and its desorptions mostly of weakly bound ones, near 200 K. The 55 free-energy barriers to desorption from metals were 22% off, mostly too high, which passes, but is no better than guessing one value for all (rev-vdW-DF2 was 30% off, mostly too low, and misses). Without Au and Ag r²SCAN+rVV10's error is 32%, which would miss. The 31 on bare oxides and graphite were 18% off, which passes (rev-vdW-DF2 was 29% off, and misses). The 20 prefactors of desorption were 1.5 decades off, mostly too high, which only just passes, but is no better than guessing one value for all. The 16 free-energy barriers to a first reaction on metals were 26% off, mostly too low, which misses (rev-vdW-DF2 was 26% off, mostly too low, and misses). The 14 free-energy barriers to a layer's decomposition on metals were 51% off, mostly too high, which misses, and is no better than guessing one value for all (rev-vdW-DF2 was 50% off, and misses). The worst was four times too high, in a perfect layer that left its fragments no free site, and 3 more layers gave no value. The 10 chances that a precursor reacts at a collision were 4.2 decades off, too high in 8, which misses, and is no better than guessing one value for all (rev-vdW-DF2 was 4.0 decades off, too high in 8, and misses). About half of those references are our estimates from the dose that saturates a face, whereas the calculation is for its best site. The 12 chances that H₂ or CH₄ reacts at a collision with a metal were 1.6 decades off, too high in 12, which passes (rev-vdW-DF2 was 1.0 decades off, too high in 10, and passes). The 43 full layers' densities were 27% off, which misses. On metals the outcome was right for 42 of 43 molecules that react on heating, and 18 of 27 that leave whole, which misses. Another 5 of its slowest cases hadn't ended. No rate was checked for a precursor of Mo, Ru or Hf, on a native oxide, or for any precursor on a layer.", "definitions": "Energies are electronic ones, in eV, with no zero-point term. A binding energy, a top and a reaction energy count from the surface and the molecule apart, and are negative where they lie lower. A reaction's top is its highest saddle, or what stands in for one, and its products may lie higher still. Its barrier is that top above the whole molecule's bound state, as it's given. No barrier was searched between that state and the gas or a path's start, so the desorption barrier is taken as the binding's size. A reaction's values are those of the site where its path was followed, and its product may lie lower at another. A table of the fastest reaction's rates takes each method's own fastest at each temperature. But on a layer each reaction's way in from the gas was followed too, and gives the top where it's the harder step. A layer's loss counts from the intact layer, with any co-reactant apart. It's that of one of the better-held molecules, so a weaker one may go sooner, and the last ones later. A method that has no value for it is given r²SCAN+rVV10's in the fates. Those and the uptakes are a freshly dosed layer's, before any co-reactant. A star marks what is bound to the surface, and ·H a molecule or ligand that has taken up a hydrogen.", "rates": {"about": "Rates are by transition-state theory, from each named method's energies on r²SCAN+rVV10's structures, with a value for each temperature. The spread is the range of the methods' logarithms. rev-vdW-DF2 and optB88-vdW are close kin, so their agreement shows little. Gases are ideal, with their translation, rigid rotation, symmetry number and spin. Calculated vibrations are r²SCAN+rVV10's harmonic ones, of the whole molecule and of the surface's light atoms that it engages. A small imaginary one counts as real, and any under 50 cm⁻¹ is raised to that. Vibrations from the clean face are r²SCAN+rVV10's harmonic ones for the same sort of state without the inhibitor, so they leave out any entropy that crowding takes. Estimated vibrations come from a rule of ours, which turns a gas's rigid motions into soft vibrations and is fitted to calculated ones, so their prefactors are only typical ones. On 919 calculated states, most of them outside that fit, it misses the free energy's thermal part by 12% on average (about 13-fold in a rate at 280 °C), and by far more with bulky ligands, so it's shifted to match a like calculated state where there is one. Every site is taken to cover 0.2 nm², to match the calculated one, to ignore its neighbours and to trap each molecule that strikes it while it's empty. Desorption follows from that by detailed balance. “At once” marks a constant over kT/h, about 10¹³ s⁻¹, where this theory fails and no spread is given. A reaction's rate is how fast an unreacted site is converted for good, if that were its only reaction. A product can fall back until its by-product leaves, or until a further step uses it up, which is assumed to take a second. Only the time that a site spends unreacted is counted, so a rate can exceed that step's. A reaction with no barrier, whose product lies below the bound molecule, is taken straight from the gas, with no wait as that molecule, so its rate is an upper limit. A layer's group that leaves as a molecule counts as lost only once it's in the gas. An H atom that splits off an arriving molecule on a metal is assumed not to return. The rate includes the wait for a molecule, so it can't exceed the collisions, and methods that all reach that limit may still differ on the barrier. Tunnelling, other conformers and a weakly bound molecule's free gliding are left out, so the spread isn't the whole error. These are single steps on an ideal face, and not rates of growth.", "celsius": [250, 400, 550], "pressures_Pa": {"precursor": 10, "inhibitor": 100, "co-reactant": 100}}, "surfaces": {"Mo(110)": {"is": "bare Mo(110)", "work_function_eV": {"r²SCAN+rVV10": 4.74}}, "TiO₂": {"is": "amorphous TiO₂ with 4.1 OH per nm²", "note": "This is one patch of 1.5 nm² of one glass, whose sites differ from each other and from other patches'. It has a hollow about 5 Å deep.", "slab's_band_edges_from_the_vacuum_eV": {"r²SCAN+rVV10": {"highest_filled": -7.82, "lowest_empty": -4.6}, "HSE06-D3(BJ)": {"highest_filled": -8.55, "lowest_empty": -4.15}}}}, "precursor_on_the_clean_surfaces": {"Mo(110)": {"doubts": ["Some of these results are doubtful; see the notes after them."], "whole_molecule": {"held_by": "4 bonds between its Mo and the face's Mo and 8 bonds between its Cl and the face's Mo", "shortest_distances_Å": {"its Mo to the face's Mo": 2.58, "its Cl to the face's Mo": 2.41}, "its_most_stretched_bond": "Mo–Cl, by 16%", "bader_charge_of_the_bound_molecule_e": -1.8, "binding_energy_eV": {"r²SCAN+rVV10": -6.78, "rev-vdW-DF2": -6.31, "optB88-vdW": -6.23, "spread": "0.55 eV (8%)"}, "vibrations": "calculated", "desorption": {"log10_prefactor_per_second_at_400_C": 17.4, "log10_rate_constant_per_second": {"r²SCAN+rVV10": [-46.6, -32.3, -23.3], "rev-vdW-DF2": [-42.0, -28.8, -20.4], "optB88-vdW": [-41.3, -28.2, -19.9], "spread": [5.3, 4.1, 3.4]}}}, "fastest_reaction_by_r²SCAN+rVV10_at_400_C": {"equation": "MoCl₅ → MoCl₄* + Cl*", "doubts": ["Some of these results are doubtful; see the notes after them."], "sort": "scission of its Mo–Cl bond", "bader_charge_of_the_gas's_atoms_at_its_end_e": -2.19, "reaction_energy_eV": {"r²SCAN+rVV10": -7.56, "rev-vdW-DF2": -6.98, "optB88-vdW": -6.85, "spread": "0.71 eV (9%)"}, "vibrations": "calculated", "notes_on_the_results": {"doubts": ["No barrier was found on the path to its product, so its rate is an upper limit."]}}, "notes_on_the_results": {"doubts": ["The search for poses also met a reacted state (MoCl₅ → MoCl₃* + Cl* + Cl*) at about -7.7 eV in r²SCAN+rVV10, below the bound molecule and every product on the surface that is given. No path to it is given, so the molecule may be held more firmly than these values and rates suggest."]}}, "TiO₂": {"cell": "1.46 nm², 117 atoms before the gas, 1×1 k-points and 540 eV", "doubts": ["Some of these results are doubtful; see the notes after them."], "whole_molecule": {"held_by": "1 bond between its Mo and the face's O, 2 bonds between its Cl and the face's Ti and 1 hydrogen bond between its Cl and the face's H", "shortest_distances_Å": {"its Mo to the face's O": 1.76, "its Cl to the face's Ti": 2.46, "its Cl to the face's H": 2.37}, "its_most_stretched_bond": "Mo–Cl, by 19%", "bader_charge_of_the_bound_molecule_e": -0.45, "binding_energy_eV": {"r²SCAN+rVV10": -1.52, "rev-vdW-DF2": -1.21, "optB88-vdW": -1.39, "HSE06-D3(BJ)": -1.62, "spread": "0.41 eV (27%)"}, "vibrations": "calculated", "desorption": {"log10_prefactor_per_second_at_400_C": 18.1, "log10_rate_constant_per_second": {"r²SCAN+rVV10": [4.8, 7.8, 9.6], "rev-vdW-DF2": [7.8, 10.1, 11.5], "optB88-vdW": [6.0, 8.7, 10.4], "HSE06-D3(BJ)": [3.8, 7.0, 9.0], "spread": [4.0, 3.1, 2.5]}}}, "fastest_reaction_by_r²SCAN+rVV10_at_400_C": {"equation": "O–H* + MoCl₅ → O–MoCl₄* + HCl", "sort": "exchange of its Cl with the face's O–H", "lengths_at_its_top_Å": {"O–H, parting": 1.07, "H–Cl, forming": 1.72, "Mo–O, forming": 1.89}, "reaction_energy_with_the_by_product_in_the_gas_eV": {"r²SCAN+rVV10": -1.39, "rev-vdW-DF2": -1.15, "optB88-vdW": -1.32, "HSE06-D3(BJ)": -1.6, "spread": "0.45 eV (32%)"}, "desorption_barrier_of_the_by_product_eV": {"r²SCAN+rVV10": 0.44, "rev-vdW-DF2": 0.35, "optB88-vdW": 0.41, "HSE06-D3(BJ)": 0.4, "spread": "0.09 eV (20%)"}, "vibrations": "calculated and estimated"}, "other_reactions": [{"equation": "MoCl₅ → MoCl₄* + Cl*, with one of the face's O pulled off it and onto the Mo", "r²SCAN+rVV10": {"reaction_energy_eV": -2.03}, "notes_on_the_results": {"doubts": ["At 400 °C its product mostly falls back."]}}], "notes_on_the_results": {"doubts": ["One of the face's protons moved to, or well towards, another atom under the bound molecule. The binding includes that, and no barrier to it was searched for.", "D3's coefficients for Mo switch near these structures, by a step of about 0.08 eV for each such atom, so HSE06-D3(BJ)'s values are less sure."]}}}, "inhibitor_on_the_clean_surfaces": {"Mo(110)": {"whole_molecule": {"held_by": "10 bonds between its C and the face's Mo and 1 bond between its N and the face's Mo", "shortest_distances_Å": {"its C to the face's Mo": 2.2, "its N to the face's Mo": 2.3}, "its_most_stretched_bond": "C–C, by 5%", "bader_charge_of_the_bound_molecule_e": -0.97, "binding_energy_eV": {"r²SCAN+rVV10": -3.47, "rev-vdW-DF2": -3.16, "optB88-vdW": -2.94, "spread": "0.53 eV (15%)"}, "vibrations": "calculated", "desorption": {"log10_prefactor_per_second_at_400_C": 18.8, "log10_rate_constant_per_second": {"r²SCAN+rVV10": [-14.3, -6.9, -2.2], "rev-vdW-DF2": [-11.3, -4.6, -0.3], "optB88-vdW": [-9.2, -2.9, 1.0], "spread": [5.1, 4.0, 3.2]}}}, "fastest_reaction_by_r²SCAN+rVV10_at_400_C": {"equation": "aniline → NHPh* + H*, by N–H scission", "doubts": ["Some of these results are doubtful; see the notes after them."], "sort": "scission of its N–H bond", "lengths_at_its_top_Å": {"N–H, parting": 1.4}, "bader_charge_of_the_gas's_atoms_at_its_end_e": -1.69, "reaction_energy_eV": {"r²SCAN+rVV10": -3.72, "rev-vdW-DF2": -3.34, "optB88-vdW": -3.16, "spread": "0.56 eV (15%)"}, "vibrations": "calculated", "log10_prefactor_per_second_at_400_C": 13.5, "notes_on_the_results": {"doubts": ["By r²SCAN+rVV10 at 400 °C its H could return within a second, so its rate holds only if that H is carried off.", "Its reaction energy is that of a lower form of the product, to which no way was calculated."]}}, "other_reactions": [{"equation": "aniline → C₆H₆N* + H*, by C–H scission", "r²SCAN+rVV10": {"reaction_energy_eV": -3.48}}]}, "TiO₂": {"cell": "1.46 nm², 117 atoms before the gas, 1×1 k-points and 540 eV", "whole_molecule": {"held_by": "1 bond between its N and the face's Ti", "shortest_distances_Å": {"its N to the face's Ti": 2.33}, "bader_charge_of_the_bound_molecule_e": 0.12, "binding_energy_eV": {"rev-vdW-DF2": -1.12, "optB88-vdW": -1.36, "HSE06-D3(BJ)": -1.45, "ωB97M-V": -1.37}, "vibrations": "calculated", "desorption": {"log10_prefactor_per_second_at_400_C": 17.7, "log10_rate_constant_per_second": {"r²SCAN+rVV10": [6.6, 9.1, 10.7], "rev-vdW-DF2": [8.4, 10.5, 11.8], "optB88-vdW": [6.1, 8.7, 10.3], "HSE06-D3(BJ)": [5.2, 8.0, 9.8], "ωB97M-V": [5.9, 8.6, 10.2], "spread": [3.2, 2.5, 2.0]}}}, "fastest_reaction_by_r²SCAN+rVV10_at_400_C": {"equation": "OH* + aniline → NHPh* + H₂O", "sort": "condensation of its N–H with the face's O–H group", "lengths_at_its_top_Å": {"N–H, parting": 1.33, "H–O, forming": 1.2, "Ti–N, forming": 2.13}, "reaction_energy_with_the_by_product_in_the_gas_eV": {"r²SCAN+rVV10": 0.05, "rev-vdW-DF2": 0.08, "optB88-vdW": -0.09, "HSE06-D3(BJ)": -0.19, "ωB97M-V": 0.05, "spread": "0.27 eV"}, "desorption_barrier_of_the_by_product_eV": {"r²SCAN+rVV10": 0.86, "rev-vdW-DF2": 0.71, "optB88-vdW": 0.77, "HSE06-D3(BJ)": 0.79, "ωB97M-V": 0.84, "spread": "0.15 eV (17%)"}, "vibrations": "calculated", "log10_prefactor_per_second_at_400_C": 12.6}, "other_reactions": [{"equation": "aniline → aniline*, which only swaps a proton with the face", "doubts": ["Some of these results are doubtful; see the notes after them."], "r²SCAN+rVV10": {"reaction_energy_eV": -1.22}, "notes_on_the_results": {"doubts": ["At 400 °C its product mostly falls back.", "Its saddle is very loose, or another motion's.", "Bonds other than its own changed too, and the energies include that.", "Its product is the whole molecule again, so its energy is no scission's, and its rate is only that of the swap."]}}]}}, "inhibitor_layers": {"Mo(110)": {"form": "a layer of C₆H₆N from aniline, held by N–Mo and C–Mo bonds (aniline → C₆H₆N* + ½ H₂)", "molecules_in_the_cell": 4, "molecules_per_nm2": 2.6, "height_Å": 2.8, "bonds_to_the_face": {"N–Mo": {"for_each_molecule": 2.2, "mean_Å": 2.29}, "C–Mo": {"for_each_molecule": 9.5, "mean_Å": 2.43}}, "share_of_the_face_hidden_from_above": 0.93, "widest_opening_from_above_Å": 1.1, "widest_opening_with_one_missing_Å": 4.7, "energy_of_adding_the_first_eV": {"r²SCAN+rVV10": -3.3, "rev-vdW-DF2": -3.06, "optB88-vdW": -2.84, "spread": "0.46 eV (14%)"}, "loss_by_H₂": {"equation": "C₆H₆N* + H₂ → aniline + H*", "doubts": ["Some of these results are doubtful; see the notes after them."], "note": "In r²SCAN+rVV10 its top is crossed far faster than this, and the rate is set by the escape of what leaves.", "reaction_energy_with_the_by_product_adsorbed_eV": {"r²SCAN+rVV10": -0.27, "rev-vdW-DF2": -0.11, "optB88-vdW": -0.04, "spread": "0.23 eV (85%)"}, "reaction_energy_with_the_by_product_in_the_gas_eV": {"r²SCAN+rVV10": 2.42, "rev-vdW-DF2": 2.2, "optB88-vdW": 2.02, "spread": "0.40 eV (17%)"}, "the_same_with_the_product_settled_to_a_lower_form_which_the_rates_do_not_use_eV": {"r²SCAN+rVV10": 2.03, "rev-vdW-DF2": 1.83, "optB88-vdW": 1.66, "spread": "0.37 eV (18%)"}, "vibrations": "calculated", "notes_on_the_results": {"doubts": ["A stretch of its way has no located saddle, and a higher one may lie there.", "One of its bonds parts where no saddle was located, so its saddle is that of another stage.", "The layer is crowded, in that its weakest molecule gains 0.5 eV less than a lone one in r²SCAN+rVV10. Any one molecule's loss can relieve that, so a fast loss may only thin the layer."]}}}, "TiO₂": {"form": "a layer of C₆H₆N from aniline, held by N–Ti bonds, in place of some of the face's OH (aniline + OH* → C₆H₆N* + H₂O)", "molecules_in_the_cell": 4, "molecules_per_nm2": 2.7, "height_Å": 3.8, "bonds_to_the_face": {"N–Ti": {"for_each_molecule": 1.2, "mean_Å": 2.01}}, "hydrogen_bonds": {"its N–H to the face's O": {"for_each_molecule": 0.2}}, "share_of_the_face_hidden_from_above": 0.73, "widest_opening_from_above_Å": 3.9, "widest_opening_with_one_missing_Å": 6.5, "face's_protons_left_in_the_cell": {"O–H": 2}, "energy_of_adding_the_first_eV": {"r²SCAN+rVV10": 0.05, "rev-vdW-DF2": 0.08, "optB88-vdW": -0.09, "HSE06-D3(BJ)": -0.2, "spread": "0.28 eV"}, "loss_by_heat": {"equation": "C₆H₆N* + H* → aniline", "doubts": ["The step C₆H₆N* + H* → aniline uses up a cell's 2 remaining acidic H, so by itself it can take at most 2 of its 4 molecules, and only thins the layer.", "Some of these results are doubtful; see the notes after them."], "reaction_energy_with_the_by_product_in_the_gas_eV": {"r²SCAN+rVV10": 1.14, "rev-vdW-DF2": 0.97, "optB88-vdW": 1.19, "HSE06-D3(BJ)": 1.33, "spread": "0.36 eV (32%)"}, "vibrations": "calculated", "log10_rate_per_molecule_per_second": {"r²SCAN+rVV10": [5.7, 8.4, 9.7], "rev-vdW-DF2": [7.7, 9.4, 10.1], "optB88-vdW": [5.2, 8.1, 9.7], "HSE06-D3(BJ)": [3.8, 7.0, 8.8], "spread": [3.9, 2.4]}, "notes_on_the_results": {"doubts": ["The layer is crowded, in that its weakest molecule gains 0.3 eV less than a lone one in r²SCAN+rVV10. Any one molecule's loss can relieve that, so a fast loss may only thin the layer."]}}, "loss_by_H₂": {"equation": "C₆H₆N* + H₂ → aniline + H*", "doubts": ["Some of these results are doubtful; see the notes after them."], "reaction_energy_with_the_by_product_in_the_gas_eV": {"r²SCAN+rVV10": 1.46, "rev-vdW-DF2": 1.38, "optB88-vdW": 1.61, "HSE06-D3(BJ)": 1.47, "spread": "0.23 eV (16%)"}, "vibrations": "calculated", "notes_on_the_results": {"doubts": ["The layer is crowded, in that its weakest molecule gains 0.3 eV less than a lone one in r²SCAN+rVV10. Any one molecule's loss can relieve that, so a fast loss may only thin the layer."]}}, "notes_on_the_results": {"doubts": ["At 200 °C, with the inhibitor at 100 Pa and what it gives off at 0.1 Pa, this layer's free energy is about 0.9 eV a cell above that of a layer of 1 molecule, by r²SCAN+rVV10 and a lone molecule's thermal terms. So it would fill only with more of the inhibitor, or less of that gas."]}}}, "precursor_on_a_full_layer": {"Mo(110)": {"cell": "1.54 nm², with 140 atoms in the slab and its layer, 2×2 k-points and a cutoff of 510 eV", "doubts": ["Some of these results are doubtful; see the notes after them."], "whole_molecule": {"held_by": "the charge that it has traded with the surface, with hydrogen bonding of its Cl to an inhibitor's H", "shortest_distances_Å": {"its Cl to an inhibitor's H": 2.27}, "height_of_its_Mo_above_the_undisturbed_layer's_highest_heavy_atom_Å": 3.3, "bader_charge_of_the_bound_molecule_e": -0.88, "binding_energy_eV": {"r²SCAN+rVV10": -2.32, "rev-vdW-DF2": -1.84, "optB88-vdW": -2.09, "spread": "0.48 eV (21%)"}, "vibrations": "estimated", "desorption": {"log10_prefactor_per_second_at_400_C": 16.8, "log10_rate_constant_per_second": {"r²SCAN+rVV10": [-4.1, 0.6, 3.5], "rev-vdW-DF2": [0.5, 4.1, 6.4], "optB88-vdW": [-2.0, 2.3, 4.9], "spread": [4.6, 3.5, 2.9]}}}, "fastest_reaction_by_r²SCAN+rVV10_at_400_C": {"equation": "[C₆H₅N]H* + MoCl₅ → [C₆H₅N]MoCl₄* + HCl, where the inhibitor's group is in square brackets", "sort": "an attack at the inhibitor's own N–H", "lengths_at_its_top_Å": {"N–H, parting": 1.53, "H–Cl, forming": 1.43, "Mo–N, forming": 1.88}, "reaction_energy_with_the_by_product_in_the_gas_eV": {"r²SCAN+rVV10": -0.73, "rev-vdW-DF2": -0.54, "optB88-vdW": -0.74, "spread": "0.20 eV (27%)"}, "vibrations": "estimated", "log10_prefactor_per_second_at_400_C": 12.0}, "note_on_the_rates": "They take the molecule to wait as the bound ion, whose coverage isn't known. An empty site's rate, which is an upper limit, has a log10 of 2.3 at 400 °C in r²SCAN+rVV10.", "notes_on_the_results": {"doubts": ["The bound precursor is partly or wholly an ion, with no bond to the face or the layer. Such ions repel, so this binding holds only for about one to a cell, and doesn't show that they would fill the sites. No hybrid checked that transfer of charge, which semilocal functionals tend to overstate."]}}, "TiO₂": {"note": "These take the layer as given, though r²SCAN+rVV10 doesn't show it to stay at 250 or 400 or 550 °C.", "cell": "1.46 nm², with 161 atoms in the slab and its layer, 1×1 k-points and a cutoff of 540 eV", "doubts": ["Some of these results are doubtful; see the notes after them."], "whole_molecule": {"held_by": "bonding of its Mo to the face's O and bonding of its Cl to the face's Ti", "shortest_distances_Å": {"its Cl to the face's Ti": 2.53, "its Mo to the face's O": 2.04}, "height_of_its_Mo_above_the_undisturbed_layer's_highest_heavy_atom_Å": -2.1, "bader_charge_of_the_bound_molecule_e": -0.78, "binding_energy_eV": {"r²SCAN+rVV10": -1.61, "rev-vdW-DF2": -1.17, "optB88-vdW": -1.55, "HSE06-D3(BJ)": -1.7, "spread": "0.53 eV (33%)"}, "vibrations": "estimated", "desorption": {"log10_prefactor_per_second_at_400_C": 18.6, "log10_rate_constant_per_second": {"r²SCAN+rVV10": [3.9, 7.2, 9.3], "rev-vdW-DF2": [8.2, 10.5, 12.0], "optB88-vdW": [4.5, 7.6, 9.6], "HSE06-D3(BJ)": [3.1, 6.5, 8.7], "spread": [5.1, 4.0, 3.3]}}}, "other_reactions": [{"equation": "MoCl₅ → MoCl₄* + Cl*", "doubts": ["Some of these results are doubtful; see the notes after them."], "r²SCAN+rVV10": {"reaction_energy_eV": -1.99}, "notes_on_the_results": {"doubts": ["At 400 °C its product mostly falls back.", "Other bonds changed too, or an inhibitor was pushed up, and the energies include that."]}}], "notes_on_the_results": {"doubts": ["Other bonds changed too, or an inhibitor was pushed up, and the energies include that.", "D3's coefficients for Mo switch near these structures, by a step of about 0.11 eV for each such atom, so HSE06-D3(BJ)'s values are less sure."]}}}, "precursor_on_a_layer_with_one_molecule_missing": {"Mo(110)": {"cell": "1.54 nm², with 127 atoms in the slab and its layer, 2×2 k-points and a cutoff of 510 eV", "not_searched": ["No further reaction was searched, since in the learned potential the precursor reacts freely with the face itself."], "whole_molecule": {"held_by": "bonding of its Mo to the face's Mo and bonding of its Cl to the face's Mo", "shortest_distances_Å": {"its Cl to the face's Mo": 2.48, "its Mo to the face's Mo": 2.53}, "height_of_its_Mo_above_the_undisturbed_layer's_highest_heavy_atom_Å": -0.2, "bader_charge_of_the_bound_molecule_e": -2.05, "binding_energy_eV": {"r²SCAN+rVV10": -6.45, "rev-vdW-DF2": -5.9, "optB88-vdW": -5.85, "spread": "0.60 eV (9%)"}, "vibrations": "estimated", "desorption": {"log10_prefactor_per_second_at_400_C": 18.1, "log10_rate_constant_per_second": {"r²SCAN+rVV10": [-42.8, -29.2, -20.6], "rev-vdW-DF2": [-37.5, -25.1, -17.2], "optB88-vdW": [-37.0, -24.7, -16.9], "spread": [5.8, 4.5, 3.7]}}}, "fastest_reaction_by_r²SCAN+rVV10_at_400_C": {"equation": "MoCl₅ → MoCl₄* + Cl*", "doubts": ["Some of these results are doubtful; see the notes after them."], "sort": "scission of its Mo–Cl bond", "reaction_energy_eV": {"r²SCAN+rVV10": -6.49, "rev-vdW-DF2": -5.87, "optB88-vdW": -5.77, "spread": "0.72 eV (11%)"}, "vibrations": "from the clean face and estimated", "notes_on_the_results": {"doubts": ["No barrier was found on the path to its product, so its rate is an upper limit.", "That nothing hinders its way from the gas is the learned potential's finding alone."]}}}, "TiO₂": {"note": "These take the layer as given, though r²SCAN+rVV10 doesn't show it to stay at 250 or 400 or 550 °C.", "cell": "1.46 nm², with 150 atoms in the slab and its layer, 1×1 k-points and a cutoff of 540 eV", "doubts": ["Some of these results are doubtful; see the notes after them."], "whole_molecule": {"held_by": "bonding of its Mo to an inhibitor's N, bonding of its Cl to the face's Ti and hydrogen bonding of its Cl to an inhibitor's H", "shortest_distances_Å": {"its Cl to the face's Ti": 2.41, "its Mo to an inhibitor's N": 2.06}, "height_of_its_Mo_above_the_undisturbed_layer's_highest_heavy_atom_Å": -1.6, "bader_charge_of_the_bound_molecule_e": -0.45, "binding_energy_eV": {"r²SCAN+rVV10": -1.81, "rev-vdW-DF2": -1.55, "optB88-vdW": -1.83, "HSE06-D3(BJ)": -2.02, "spread": "0.47 eV (26%)"}, "vibrations": "estimated", "desorption": {"log10_prefactor_per_second_at_400_C": 18.6, "log10_rate_constant_per_second": {"r²SCAN+rVV10": [2.0, 5.7, 8.0], "rev-vdW-DF2": [4.5, 7.6, 9.6], "optB88-vdW": [1.8, 5.6, 7.9], "HSE06-D3(BJ)": [-0.1, 4.1, 6.7], "spread": [4.6, 3.5, 2.9]}}}, "other_reactions": [{"equation": "MoCl₅ → MoCl₄* + Cl*", "doubts": ["Some of these results are doubtful; see the notes after them."], "r²SCAN+rVV10": {"reaction_energy_eV": -1.46}, "notes_on_the_results": {"doubts": ["At 400 °C its product mostly falls back.", "Other bonds changed too, or an inhibitor was pushed up, and the energies include that."]}}], "notes_on_the_results": {"doubts": ["D3's coefficients for Mo switch near these structures, by a step of about 0.09 eV for each such atom, so HSE06-D3(BJ)'s values are less sure."]}}}, "comparison": {"about": "These are calculated steps on ideal slabs, and no forecast of whether or where a film grows, even where the methods agree. A rule that we built on such steps called 22 of 50 published cases of selective deposition rightly (44%), where always saying “no selectivity” gets 25. What follows comes from the same states as the rates above. The precursor's uptake is how often an empty site gains it for at least a second. Where the bound molecule stays that long, every collision is assumed to count, less any that a calculated saddle before that state turns back. Otherwise it's the collisions times the chance of its likeliest reaction that leaves its central atom there. It has a range where a product can fall back or carry that atom off, or where the whole molecule, if it ignored its neighbours, would fill most sites but leaves within a second, as the further step that uses that state up takes a second or no time. Where r²SCAN+rVV10 has a by-product leave within that second, its calculated exit is the further step, and gives no range. By our own criterion the inhibitor stays where a lone molecule takes the layer's form within 100 s at 100 Pa, and then can't return to the gas within a second. A form that loses an H to a metal, or an acidic one to a bare metallic nitride's N or a metal's adsorbed O (whose hop to the metal is assumed), stays instead unless it's over 0.2 eV uphill in free energy, with that H adsorbed or gone as H₂ at 0.1 Pa, and always where we lack the H's energy. The layer is then taken to be complete, unless heat removes one of its molecules, or takes one over the top of a scission on a metal (other than a β hydrogen's), within a second, which may only thin it, and the precursor then has no rate. Nor has it where a form that wouldn't last crosses such a top, or loses one of two fragments other than H, sooner than it returns to the gas. Otherwise, where no form stays the surface is taken to be clean, though a few molecules may still break there, and where only another form does, whose layer wasn't calculated, the precursor has no rate. A layer is full by our own cut-off on what a further molecule gains, and a missing molecule's site is as it was before the inhibitor came. Further bonds, cross-links and reactions of a molecule's leftover ligands are left out, and only a few sorts of loss were searched. A form that has given off a by-product is assumed not to return, though on a hydroxylated oxide it might, by taking a neighbouring OH's proton.", "the_inhibitor's_fate": {"Mo(110)": {"note": "These leave out its decomposition, which has no calculated rate.", "r²SCAN+rVV10": ["stays unless it decomposes", "stays unless it decomposes", "stays unless it decomposes"], "rev-vdW-DF2": ["stays unless it decomposes", "stays unless it decomposes", "stays unless it decomposes"], "optB88-vdW": ["stays unless it decomposes", "stays unless it decomposes", "stays unless it decomposes"]}, "TiO₂": {"r²SCAN+rVV10": ["is thinned by heat", "is thinned by heat", "is thinned by heat"], "rev-vdW-DF2": ["is thinned by heat", "is thinned by heat", "is thinned by heat"], "optB88-vdW": ["is thinned by heat", "is thinned by heat", "is thinned by heat"], "HSE06-D3(BJ)": ["is thinned by heat", "is thinned by heat", "is thinned by heat"], "ωB97M-V": ["is thinned by heat", "is thinned by heat", "is thinned by heat"]}}, "log10_of_the_precursor's_uptake_on_Mo(110)_over_that_on_TiO₂": {"without the inhibitor": {"r²SCAN+rVV10": [0.0, 0.4], "rev-vdW-DF2": [0.3, "0.0 to 1.2", "0.1 to 1.9"], "optB88-vdW": [0.0, 0.2, 0.8]}}, "at_400_C": {"the inhibitor": "By r²SCAN+rVV10, on Mo(110) the inhibitor stays unless it decomposes, and on TiO₂ it is thinned by heat. On Mo(110) no rate is given for the layer's loss by heat. On TiO₂ heat removes a better-held molecule of the layer in about 10^-8 s (C₆H₆N* + H* → aniline, +1.1 eV), but that uses up the acidic H, and so only thins it. What that leaves can differ from the calculated gap. The film's own surface is like Mo(110), so in this model further doses of the inhibitor would fare on the film as they do there.", "without the inhibitor": "By r²SCAN+rVV10, on Mo(110) the precursor binds by 6.8 eV and stays, and is assumed to be taken up at every collision, which is an upper limit, as any barrier on its way in is left out. On TiO₂ the precursor is taken up by reacting (O–H* + MoCl₅ → O–MoCl₄* + HCl), at about 10^4 s⁻¹. Its calculated uptake is within tenfold on the two by r²SCAN+rVV10 and optB88-vdW, but left undecided between the two by rev-vdW-DF2. It's over 1 s⁻¹ on both by all 3 methods."}}}